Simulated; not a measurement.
{"formula": "ZrCr2CP", "space_group": "Cmcm", "property": "magnetic ground state among collinear orders", "method": {"name": "r²SCAN", "program": "dft", "known_error": "On metals of V to Ni other than oxides and halides in our tests, it told rightly whether a magnet has a net moment or is an antiferromagnet in 82 of 96, made strong magnets' net moments 14% too large on average, and gave moments to 13 of 22 that have no magnetic order. Its competing phases and elements may have used any of our builds. Put on one zero, their energies agreed within 0.13 meV per atom in nine of ten, but about one magnetic run in fifty ended in another state."}, "notes": ["The moments are spins alone, and a site's is that within a sphere whose radius is about 0.4 of its atom's shortest bond.", "Moments that are too large can reverse the polarisation's sign, as they do in iron.", "r²SCAN puts the magnetic metals Cr, Fe and Co too low in energy beside many of their compounds, so one that has been made can seem unstable, most of all where that element is among its competing phases.", "In our tests r²SCAN made most magnetic metals' net moments too large, a few by over half. A weak moment can be several times too large, and even a large one may not be real."], "caution": "Some of these results are doubtful; see the notes after them.", "values": {"magnetic_order": "ferrimagnetic", "kind_of_order_is_decided_in_this_method": true, "net_moment_μB_per_formula_unit": 0.71, "magnetisation_T": 0.13, "site_moments_μB": {"Cr": {"from": -1.36, "to": 1.11}, "C": [0.01, -0.07]}, "spin_polarisation_at_fermi_level_percent": -5, "list_of_orders": [{"order": "spins opposed in 2/3 of the Cr–Cr pairs at 2.58 Å and all at 3.70 Å", "energy_meV_per_magnetic_atom": -17.8}, {"order": "the ground state's order (spins opposed in half of the Cr–Cr pairs at 2.58 Å and half at 3.70 Å)", "energy_meV_per_magnetic_atom": -17.0}, {"order": "spins opposed in 2/3 of the Cr–Cr pairs at 2.58 Å and none at 3.70 Å", "energy_meV_per_magnetic_atom": -14.2}, {"order": "spins opposed in all of the Cr–Cr pairs at 2.58 Å and none at 3.70 Å", "energy_meV_per_magnetic_atom": -13.1}, {"order": "parallel spins", "energy_meV_per_magnetic_atom": 0}]}, "structure": {"cell": {"a": 3.513, "b": 10.516, "c": 6.847}, "sites": [["Zr", "4c", 0, 0.4612, 0.25], ["Cr", "8f", 0, 0.1724, 0.0609], ["C", "4a", 0, 0, 0], ["P", "4c", 0, 0.7398, 0.25]], "relaxed_in": "r²SCAN", "starting_structure": "a calculated one from the Alexandria database"}, "ground_state": {"method": "r²SCAN", "program": "dft", "energy_above_hull_meV_per_atom": 43}, "notes_on_the_results": {"notes": ["By their coarse meshes of k-points, the list's energies can be several meV off.", "The polarisation is averaged over about 0.1 eV, and is negative since it favours the minority spin.", "Spins are opposed in half of the Cr–Cr pairs at 2.54 Å and in half at 2.59 Å.", "This is the lowest state found from 20 collinear starts. The list's distances and energies, per Cr, are from rougher runs with fewer k-points, on the structure relaxed from parallel spins. With the two compared states relaxed and with the full k-points, this state lies 32 meV per Cr below parallel spins. The order that is lowest in the list ends 4.6 meV per Cr above this one. The list leaves out further states, from −12.3 up.", "In its magnetic order, a distortion strains the crystal by up to 0.2% and shifts atoms by up to 0.05 Å, which is averaged out in the structure that is given."]}}